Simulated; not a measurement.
{"formula": "K2BiCrSe4", "space_group": "P2/m", "property": "magnetic ground state among collinear orders", "method": {"name": "r²SCAN+rVV10", "program": "dft", "known_error": "On insulators without a U in our tests, it told rightly whether a magnet has a net moment or is an antiferromagnet in 124 of 135, missed measured ordered moments by 0.4 μB on average, and gave an order to 9 of 22 that really have none. Its competing phases and elements may have used any of our builds. Put on one zero, their energies agreed within 0.13 meV per atom in nine of ten, but about one magnetic run in fifty ended in another state."}, "notes": ["The moments are spins alone, and a site's is that within a sphere whose radius is about 0.4 of its atom's shortest bond.", "A label such as Se1 counts that element's sites, in the structure's order.", "The values with spin–orbit coupling rest on a further run, with no atom moved and the spins started along c. All the others leave it out.", "Without a U, the gap in r²SCAN+rVV10 of a compound with moments on an open d shell can be several times too narrow."], "caution": "Some of these results are doubtful; see the notes after them.", "structure": {"cell": {"a": 7.08, "b": 4.029, "c": 7.855, "beta": 107.03}, "sites": [["K", "1a", 0, 0, 0], ["K", "1e", 0.5, 0.5, 0], ["Bi", "1f", 0, 0.5, 0.5], ["Cr", "1g", 0.5, 0, 0.5], ["Se", "2m", 0.2662, 0, 0.7045], ["Se", "2n", 0.2983, 0.5, 0.3113]], "relaxed_in": "r²SCAN+rVV10", "starting_structure": "a calculated one from the Alexandria database"}, "values": {"magnetic_order": "antiferromagnetic", "kind_of_order_is_decided_in_this_method": true, "net_moment_μB_per_formula_unit": 0.0, "site_moments_μB": {"Cr": [3.02, -3.02], "Se1": [0.04, -0.04], "Se2": [0.08, -0.08]}, "with_spin_orbit": {"sizes_of_spin_moments_μB": {"Cr": 3.02}}, "without_it_on_the_same_k_points": {"sizes_of_spin_moments_μB": {"Cr": 3.02}}, "list_of_orders": [{"order": "the ground state's order (spins opposed in none of the Cr–Cr pairs at 4.03 Å, all at 7.08 Å and all at 7.85 Å)", "energy_meV_per_magnetic_atom": -3.9}, {"order": "spins opposed in none of the Cr–Cr pairs at 4.03 Å, all at 7.08 Å and none at 7.85 Å", "energy_meV_per_magnetic_atom": -3.8}, {"order": "spins opposed in none of the Cr–Cr pairs at 4.03 Å, none at 7.08 Å and all at 7.85 Å", "energy_meV_per_magnetic_atom": -0.4}, {"order": "parallel spins", "energy_meV_per_magnetic_atom": 0}, {"order": "spins opposed in all of the Cr–Cr pairs at 4.03 Å, none at 7.08 Å and all at 7.85 Å", "energy_meV_per_magnetic_atom": 23}]}, "ground_state": {"method": "r²SCAN+rVV10", "program": "dft", "energy_above_hull_meV_per_atom": 61}, "notes_on_the_results": {"notes": ["By their coarse meshes of k-points, the list's energies can be several meV off.", "Spins are parallel out to 4.03 Å, and opposed in all of the Cr–Cr pairs at 7.08 Å and in all at 7.85 Å. The spins form alternating (1 0 −1) layers, 6.0 Å apart.", "This is the lowest state found from eight collinear starts. The list's distances and energies, per Cr, are from rougher runs with fewer k-points, on the structure relaxed from parallel spins. With the full k-points, and relaxed only where that promised a gain, this state lies 3.9 meV per Cr below parallel spins. Relaxing this order promised next to no gain, so its structure is the one to which the parallel start relaxed. The list leaves out further states, from +23 up."]}}